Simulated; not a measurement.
{"reaction": "[Ru(H₂O)₆]³⁺ + CH₄N₂O ⇌ [Ru(CH₄N₂O)(H₂O)₅]³⁺ + H₂O", "what": "Binding of CH₄N₂O, to give Ru(III) with 1 × urea, at a net charge of +3", "ligand": {"name": "urea", "as_a_neutral_molecule": "CH₄N₂O", "SMILES_without_its_movable_protons,_and_with_its_donors_numbered": "[NH2:2]C([NH2:3])=[O:1]"}, "about": "An equilibrium in water at 25 °C and infinite dilution, of the sort that decides what wet etches, cleans and polishes dissolve and keep in solution. A complex here has one central atom, and is given in its lowest form found, with whatever number of bound waters that has. Ions and ligands are crossed to fill series, so many of these species would really precipitate, polymerise or react further, or form too slowly to be seen, and none of that is considered.", "series": ["Binding of CH₄N₂O, to give M(III) with 1 × urea, at a net charge of +3", "Binding of L, with a charge of 0, to give Ru(III) with 1 × L, at a net charge of +3", "Binding of CH₄N₂O, to give Ru(III) with n × urea, at a net charge of +3"], "method": {"solvent": "There are two models of the water, both inside a continuum. The fuller one gives each solute 12 explicit outer waters, beyond any that are bound to its centre. The other has no outer waters. The continuum has no hydrogen bonds, and hydrates small or highly charged ions too weakly, so without outer waters a reaction that neutralises charge is often too favourable by many powers of ten.", "structures": "The learned potential OrbMol-v2, with a cheap continuum and corrections from DFT, searched the number of bound waters, the donors, the protons' places, the shape and the conformation. The lowest forms were then relaxed in B3LYP-D4 by PySCF, in C-PCM water with SMD's radii, with def2-SVP on H to F, def2-TZVP on heavier atoms (less the main groups' f functions), and diffuse functions on N, chalcogens and halogens. They were ranked by their free energy in ωB97M-V, the main method, less 8 kJ/mol for each bound water, which is our estimate of its gain from outer waters. The lowest was given outer waters, as were any close second and any likely form with one or two more bound waters, which may last only among outer ones. The lowest of those was then taken, by that method and the potential's vibrations, or by DFT's own where those were in doubt. It's used in every method. The model with no outer waters uses the form from which that cluster was begun, which needn't be its own lowest. Except under its clusters, a species is described below as it is with no outer waters.", "outer_waters": "The learned potential searched about 250 arrangements of the outer waters on that form, and B3LYP-D4 relaxed the whole of the likeliest cluster in which the solute keeps its protons and ligands. Its vibrations are from one-sided differences of DFT's forces, less the potential's estimate of their anharmonic error. A solute X has the chemical potential of X(H₂O)₁₂, less that of (H₂O)₁₂ at a twelfth of the liquid's concentration. One minimum so stands for the liquid's many arrangements. Bound waters may come off as it relaxes, which leaves more than 12 outer ones, and those further ones are subtracted at water's own chemical potential. The solute's conformation isn't searched again among the waters, so it may keep an inner hydrogen bond that they would really open. A free ligand, or an ion with only water's ligands, usually has the mean of two or three independent searches. Any CCSD(T) value with outer waters is ωB97M-V's, plus what CCSD(T) changes in the reaction without them, in which each proton is for this counted as H₃O⁺ less H₂O. There is none if a species has another form among the waters.", "free_energies": "All methods share the terms for nuclear motion: a rigid rotor with B3LYP-D4's unscaled harmonic vibrations, from differences of its forces, with Grimme's free-rotor entropy for modes under about 100 cm⁻¹. Small imaginary wavenumbers, which waters' nearly free turns often give, count as real. The terms include the spin's multiplicity and the symmetry number, which for a complex and its clusters is that of its donors on the nearest ideal polyhedron, halved if it's chiral and its ligand isn't. A linear complex has the whole molecule's, if that is larger. Other forms, conformers and orbital degeneracy aren't counted. Solutes are at 1 mol/L, and water is the pure liquid.", "energies": "Final energies are single points by PySCF, in the def2-TZVPD basis with density fitting, in SMD's continuum of water at 25 °C, with SMD18's radii for Br and I and at least 2 Å for each metal. Elements past Kr have def2's scalar-relativistic core potentials, and there is no other relativity, no spin–orbit coupling and no counterpoise correction. The second continuum is C-PCM, with 1.2 times the van der Waals radii (1.32 Å for H, and at least 2.4 Å for metals) and no surface tensions. The values in a vacuum are on the same structures. There most ions with two or more negative charges don't bind their last electrons, which only the basis holds in. Open shells are unrestricted. Several fillings of the centre's open shell were tried where its levels lie close.", "water": "With outer waters, a water molecule's chemical potential is the step from (H₂O)₁₂ to (H₂O)₁₃, by the means of about 16 searches of each. Without them, it's that of one molecule in the continuum, at 55.34 mol/L.", "properties": "Charges, spins and Wiberg's bond orders are of ωB97M-V's orbitals in SMD, in intrinsic atomic orbitals that are built on the free atoms' Hartree–Fock orbitals. The frontier levels are that calculation's too, where the lowest empty one is often a diffuse state, and the dipole is about the centre of mass.", "tests": "Of 464 species that were searched again with twice the starts, 13 came out over 14 kJ/mol lower with outer waters, which is 2.5 powers of ten in a constant, and 13 as much higher. The largest fall was 25 kJ/mol. Of 925 searches of outer waters on ions that had several, 1 ended over 25 kJ/mol above their middle one, or the lower of two. Such a stray is left out, but wouldn't be noticed in a complex with a ligand, which nearly always has only one. In 189 reactions with no outer waters, ωB97M-V/def2-QZVPPD was 2.9 kJ/mol from the main method on average (4.2% of their free energies' mean size). In 189 reactions with no outer waters, ωB97M-V by Psi4 was 0.9 kJ/mol from the main method on average (1.3% of their free energies' mean size).", "runs": "The runs below include those on rival forms, whose warnings needn't apply to the forms that are used."}, "results": [{"model": "with 12 outer waters", "equation": "[Ru(H₂O)₆]³⁺ + CH₄N₂O ⇌ [Ru(CH₄N₂O)(H₂O)₅]³⁺ + H₂O", "known_error": "Against 553 binding constants that were measured, or follow from measured constants, ωB97M-V's values with 12 outer waters were 2.5 powers of ten off on average (50% of their mean size), with a mean error of +1.8. The other methods' average misses were: PBE0-D3(BJ) 3.3, r²SCAN-D4 2.9, CCSD(T) 2.5 (on 131). Between like-charged cases that differ only in the ion or the ligand, the 2741 changes were off by 67% of their measured mean size, and 92% of the 1754 of a power of ten or more had the right sign. Within one oxidation state, the 2708 changes were off by 67% of their measured mean size, and 92% of the 1736 of a power of ten or more had the right sign. The check of ωB97M-V, whose marks were 2 powers of ten, 50% and 85%, was missed. For the 270 with a ligand that we class, like this one, as binding by one donor, the mean error was +0.3, with a standard deviation of 1.9. Too few have this case's charges or this ion or this ligand to give an error for those.", "scatter": "Independent searches of one solute's outer waters scatter by about 6 kJ/mol, which here is a standard deviation of about 1.3 in the value.", "log₁₀ K of binding": {"ωB97M-V": 0.9, "PBE0-D3(BJ)": 0.6, "r²SCAN-D4": 0.9}, "agreement": "The 3 methods agree in sign, and span 0.3. They share the structures and the model of the water, whose errors aren't in that spread."}, {"model": "with no outer waters", "equation": "[Ru(H₂O)₆]³⁺ + CH₄N₂O ⇌ [Ru(CH₄N₂O)(H₂O)₅]³⁺ + H₂O", "known_error": "Against 553 binding constants that were measured, or follow from measured constants, ωB97M-V's values with no outer waters were 9.3 powers of ten off on average (185% of their mean size), with a mean error of +9.3. The other methods' average misses were: PBE0-D3(BJ) 10.0, r²SCAN-D4 10.1, LC-ωPBE-D3(BJ) 10.4, CCSD(T) 9.1 (on 188). Between like-charged cases that differ only in the ion or the ligand, the 2741 changes were off by 121% of their measured mean size, and 93% of the 1754 of a power of ten or more had the right sign. Within one oxidation state, the 2708 changes were off by 120% of their measured mean size, and 93% of the 1736 of a power of ten or more had the right sign. The check of ωB97M-V, whose marks were 2 powers of ten, 50% and 85%, was missed. For the 270 with a ligand that we class, like this one, as binding by one donor, the mean error was +6.9, with a standard deviation of 5.1. Too few have this case's charges or this ion or this ligand to give an error for those.", "log₁₀ K of binding": {"ωB97M-V": 3.9, "PBE0-D3(BJ)": 4.2, "r²SCAN-D4": 4.6, "LC-ωPBE-D3(BJ)": 3.7}, "agreement": "The 4 methods agree in sign, and span 0.9, or 23% of ωB97M-V's value. They share the structures and the model of the water, whose errors aren't in that spread.", "in_another_continuum": {"ωB97M-V in C-PCM": 7.9}}], "free_energy's_parts_kJ_per_mol": {"ωB97M-V energy in a vacuum": -237.1, "ωB97M-V SMD solvation": 200.8, "B3LYP-D4 nuclear motion, with spin and symmetry": 13.9, "total with no outer waters": -22.5, "ωB97M-V change to the model with outer waters": 17.5, "total with 12 outer waters": -4.9}, "species": [{"species": "[Ru(H₂O)₆]³⁺", "spin": "doublet", "spins_tried": ["doublet"], "ωB97M-V_⟨S²⟩": 0.752, "coordination_number": 6, "shape": "octahedral", "bonds_to_the_centre": [{"donor": "H₂O", "B3LYP-D4_lengths_Å": [2.025, 2.026, 2.033, 2.034, 2.084, 2.084], "ωB97M-V_bond_orders": [0.41, 0.41, 0.41, 0.41, 0.35, 0.35]}], "ωB97M-V_charges_e": {"Ru": 1.47, "H₂O, on average": 0.26}, "ωB97M-V_spin_on_the_centre": 0.92, "most_positive_proton": {"on": "O", "ωB97M-V_charge_e": 0.459, "B3LYP-D4_bond_length_Å": 0.975}, "ωB97M-V_levels_eV": {"highest filled": -10.667, "lowest empty": -1.834}, "ωB97M-V_dipole_D": 0.03, "ωB97M-V_SMD_solvation_energy_kJ_per_mol": -1990.6, "B3LYP-D4_zero_point_energy_kJ_per_mol": 409.2, "symmetry_number": 24, "searched": {"relaxations by the learned potential": 396, "constitutions ranked by DFT": 6, "forms that DFT began to relax": 10}, "its_clusters_with_outer_waters": [{"hydrogen_bonds_given_to_the_outer_waters": 12, "hydrogen_bonds_taken_from_them": 2, "ωB97M-V_charge_on_them_e": 0.99, "B3LYP-D4_bonds_to_the_centre_Å": {"H₂O": [2.018, 2.02, 2.039, 2.05, 2.105, 2.11]}, "ωB97M-V_chemical_potential_less_that_with_no_outer_waters_kJ_per_mol": -108.7}, {"hydrogen_bonds_given_to_the_outer_waters": 12, "hydrogen_bonds_taken_from_them": 2, "ωB97M-V_charge_on_them_e": 0.98, "B3LYP-D4_bonds_to_the_centre_Å": {"H₂O": [2.026, 2.027, 2.041, 2.057, 2.096, 2.103]}, "ωB97M-V_chemical_potential_less_that_with_no_outer_waters_kJ_per_mol": -104.3}, {"hydrogen_bonds_given_to_the_outer_waters": 12, "hydrogen_bonds_taken_from_them": 2, "ωB97M-V_charge_on_them_e": 1.02, "B3LYP-D4_bonds_to_the_centre_Å": {"H₂O": [2.021, 2.027, 2.031, 2.058, 2.094, 2.121]}, "ωB97M-V_chemical_potential_less_that_with_no_outer_waters_kJ_per_mol": -104.6}]}, {"species": "CH₄N₂O", "spin": "singlet", "most_positive_proton": {"on": "N", "ωB97M-V_charge_e": 0.345, "B3LYP-D4_bond_length_Å": 1.014}, "ωB97M-V_most_negative_donor's_charge_e": -0.74, "ωB97M-V_levels_eV": {"highest filled": -10.119, "lowest empty": 1.067}, "ωB97M-V_dipole_D": 6.55, "ωB97M-V_SMD_solvation_energy_kJ_per_mol": -63.9, "B3LYP-D4_zero_point_energy_kJ_per_mol": 162.2, "symmetry_number": 2, "searched": {"relaxations by the learned potential": 132, "constitutions ranked by DFT": 1, "forms that DFT began to relax": 2}, "its_clusters_with_outer_waters": [{"hydrogen_bonds_given_to_the_outer_waters": 4, "hydrogen_bonds_taken_from_them": 3, "ωB97M-V_charge_on_them_e": -0.08, "ωB97M-V_chemical_potential_less_that_with_no_outer_waters_kJ_per_mol": 9.9}, {"hydrogen_bonds_given_to_the_outer_waters": 2, "hydrogen_bonds_taken_from_them": 3, "ωB97M-V_charge_on_them_e": -0.14, "ωB97M-V_chemical_potential_less_that_with_no_outer_waters_kJ_per_mol": 6.2}, {"hydrogen_bonds_given_to_the_outer_waters": 1, "hydrogen_bonds_taken_from_them": 3, "ωB97M-V_charge_on_them_e": -0.14, "ωB97M-V_chemical_potential_less_that_with_no_outer_waters_kJ_per_mol": 19.6}]}, {"species": "[Ru(CH₄N₂O)(H₂O)₅]³⁺", "spin": "doublet", "spins_tried": ["doublet"], "ωB97M-V_⟨S²⟩": 0.753, "coordination_number": 6, "shape": "octahedral", "opposite_each_other": ["H₂O and H₂O", "H₂O and H₂O", "H₂O and carbonyl O of CH₄N₂O"], "bonds_to_the_centre": [{"donor": "carbonyl O of CH₄N₂O", "B3LYP-D4_lengths_Å": [1.983], "ωB97M-V_bond_orders": [0.52]}, {"donor": "H₂O", "B3LYP-D4_lengths_Å": [2.045, 2.049, 2.049, 2.086, 2.088], "ωB97M-V_bond_orders": [0.39, 0.38, 0.37, 0.35, 0.34]}], "ωB97M-V_charges_e": {"Ru": 1.43, "CH₄N₂O": 0.35, "H₂O, on average": 0.24}, "ωB97M-V_spin_on_the_centre": 0.91, "most_positive_proton": {"on": "O", "ωB97M-V_charge_e": 0.459, "B3LYP-D4_bond_length_Å": 0.975}, "ωB97M-V_levels_eV": {"highest filled": -10.421, "lowest empty": -1.691}, "ωB97M-V_dipole_D": 5.93, "ωB97M-V_SMD_solvation_energy_kJ_per_mol": -1822.9, "B3LYP-D4_zero_point_energy_kJ_per_mol": 511.5, "symmetry_number": 4, "searched": {"relaxations by the learned potential": 528, "constitutions ranked by DFT": 27, "forms that DFT began to relax": 12}, "B3LYP-D4_harmonic_wavenumbers_cm⁻¹": "42 65 114 145 147 158 164 168 180 188 203 211 215 222 229 237 258 343 351 401 405 429 440 446 449 467 507 545 549 556 625 629 638 653 781 785 801 817 834 843 1050 1066 1116 1512 1519 1594 1595 1597 1600 1603 1608 1645 3529 3555 3659 3681 3689 3694 3698 3700 3705 3765 3772 3772 3773 3774", "B3LYP-D4_atoms_Å": "Ru 0.000 0.000 0.000; N -0.998 1.459 3.681; C -0.450 0.526 2.904; N 0.532 -0.252 3.355; O -0.928 0.382 1.710; H -0.729 1.568 4.655; H -1.728 2.054 3.299; H 0.878 -1.007 2.768; H 0.889 -0.154 4.301; O -0.854 1.668 -0.817; O 0.882 -1.691 0.747; O -1.722 -1.028 -0.579; O 1.666 1.121 0.563; O 0.856 -0.411 -1.816; H -1.829 1.691 -0.814; H -0.545 2.528 -0.478; H 0.447 -2.537 0.536; H 1.835 -1.801 0.572; H -2.272 -1.322 0.171; H -1.552 -1.827 -1.110; H 2.353 0.622 1.041; H 2.122 1.558 -0.179; H 1.739 -0.041 -2.000; H 0.313 -0.292 -2.616", "its_clusters_with_outer_waters": [{"hydrogen_bonds_given_to_the_outer_waters": 11, "hydrogen_bonds_taken_from_them": 3, "ωB97M-V_charge_on_them_e": 0.81, "B3LYP-D4_bonds_to_the_centre_Å": {"carbonyl O of CH₄N₂O": [2.022], "H₂O": [2.002, 2.048, 2.056, 2.098, 2.111]}, "ωB97M-V_chemical_potential_less_that_with_no_outer_waters_kJ_per_mol": -85.5}], "the_first_cluster's_B3LYP-D4_atoms_Å": "Ru 0.000 0.000 0.000; N -0.093 1.544 3.593; C -0.100 0.388 2.932; N 0.533 -0.687 3.398; O -0.786 0.305 1.838; H 0.437 1.651 4.454; H -0.397 2.379 3.086; H 0.516 -1.538 2.842; H 1.118 -0.645 4.228; O -0.681 1.870 -0.514; O 0.671 -1.856 0.548; O -1.815 -0.870 -0.637; O 1.790 0.858 0.677; O 0.745 -0.241 -1.843; H -1.671 1.928 -0.727; H -0.511 2.550 0.203; H 0.202 -2.591 0.059; H 1.660 -1.950 0.497; H -2.543 -0.652 0.004; H -1.706 -1.864 -0.666; H 2.458 0.152 0.835; H 2.218 1.458 0.002; H 1.728 -0.340 -1.972; H 0.227 -0.619 -2.633; O -0.694 -3.894 -3.424; H 0.105 -4.380 -3.685; H -1.425 -4.364 -3.855; O -2.931 0.005 -3.001; H -3.737 -0.486 -3.222; H -2.594 -0.402 -2.169; O -3.239 2.027 -1.015; H -3.319 1.454 -1.807; H -3.553 1.469 -0.273; O -3.465 0.227 1.151; H -2.680 0.368 1.719; H -4.136 -0.196 1.709; O -0.322 3.626 1.453; H -0.937 4.374 1.387; H 0.561 4.028 1.449; O -2.232 -5.458 0.579; H -1.776 -5.694 1.403; H -3.141 -5.257 0.853; O 0.801 2.958 -2.647; H 0.573 3.896 -2.735; H 0.189 2.607 -1.964; O -0.530 -1.141 -3.894; H -0.631 -2.114 -3.790; H -1.431 -0.767 -3.781; O 3.276 -1.451 0.461; H 4.036 -1.899 0.861; H 3.535 -1.188 -0.453; O 3.406 -0.298 -1.999; H 3.487 0.672 -1.831; H 3.876 -0.480 -2.826; O 2.992 2.281 -1.233; H 2.264 2.652 -1.799; H 3.579 3.018 -1.009; O -1.027 -3.391 -0.735; H -1.468 -4.141 -0.265; H -0.898 -3.663 -1.674"}], "run_times": ["a search by a learned potential (OrbMol-v2, with a cheap continuum), with single points by B3LYP-D4 in C-PCM water in PySCF, 6 runs (3 to 27 atoms): 18 to 640 s each on 8 vCPUs (AMD EPYC, Intel Xeon).", "relaxation of the likeliest forms by B3LYP-D4 in C-PCM water, in PySCF, 4 runs (19 to 24 atoms): 747 to 1,961 s each on 8 vCPUs (AMD EPYC, Intel Xeon).", "a search by a learned potential (OrbMol-v2, with a cheap continuum), with single points and forces by B3LYP-D4 in C-PCM water in PySCF, 2 runs (19 to 27 atoms): 160 to 798 s each on 8 vCPUs (AMD EPYC, Intel Xeon).", "relaxation of the likeliest forms by B3LYP-D4 in C-PCM water, in PySCF, 2 runs (3 to 8 atoms): 17 to 35 s each on 4 vCPUs (AMD EPYC).", "vibrations by B3LYP-D4 in C-PCM water, in PySCF, 2 runs (3 to 8 atoms): 5 to 46 s each on 4 vCPUs (AMD EPYC, Intel Xeon).", "def2-TZVPD single points in PySCF, in four functionals in SMD water, and in ωB97M-V also in C-PCM and a vacuum, 10 runs (3 to 24 atoms): 11 to 1,295 s each on 4 vCPUs (AMD EPYC, Intel Xeon).", "vibrations by B3LYP-D4 in C-PCM water, in PySCF, 2 runs (19 to 24 atoms): 388 to 740 s each on 16 vCPUs (AMD EPYC).", "a search of outer waters by a learned potential (OrbMol-v2, with a cheap continuum), 7 runs (44 to 60 atoms): 619 to 1,285 s each on 32 vCPUs (AMD EPYC).", "relaxation with outer waters by B3LYP-D4 in C-PCM water, in PySCF, 6 runs (44 to 55 atoms): 217 to 1,447 s each on 16 vCPUs (AMD EPYC, Intel Xeon).", "vibrations with outer waters by B3LYP-D4 in C-PCM water, in PySCF, 16 runs (44 to 60 atoms): 1,134 to 2,480 s each on 32 vCPUs (AMD EPYC).", "def2-TZVPD single points in PySCF, in three functionals in SMD water, 3 runs (55 atoms): 1,145 to 2,246 s each on 16 vCPUs (AMD EPYC).", "def2-TZVPD single points in PySCF, in three functionals in SMD water, 3 runs (44 atoms): 898 to 1,211 s each on 8 vCPUs (AMD EPYC, Intel Xeon).", "relaxation with outer waters by B3LYP-D4 in C-PCM water, in PySCF (60 atoms): 1,638 s on 32 vCPUs (AMD EPYC).", "def2-TZVPD single points in PySCF, in three functionals in SMD water (60 atoms): 1,351 s on 32 vCPUs (Intel Xeon)."]}